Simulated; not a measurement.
{"material": "amorphous HfSiO₄ on monolayer MoS₂", "family": "amorphous insulators on monolayer channels", "design": {"channel": "MoS2", "host": "Hf", "guest": "Si", "share": 0.5, "nitrogen": 0}, "what": "one cell of amorphous HfSiO₄", "formula": "Hf18O72Si18", "method": "Quenched from the melt with the learned potential PET-MAD, which also gave the vibrations, and relaxed with its cell in r²SCAN (our DFT code). The gap with vibrations is from one snapshot, so its difference from the gap at rest is noisy. A gap is at Γ. It passes over one filled level for every 20 anions, and up to as many empty ones that are spread over fewer than ten atoms. The optical permittivity is from r²SCAN in VASP.", "check_against_measurements": {"summary": "This method failed its check, against 20 barriers for holes by photoemission on MoS₂ and WS₂ of one or more layers. A change of insulator was 1.31 eV off (root mean square), where 0.5 was allowed and predicting no change gives 1.28. The values were 1.0 eV off, and the worst, one each of TiO₂ and ZnO, 2.5 eV. Three changes of channel on silica were 0.95 eV off, against 0.57. Six conduction edges by internal photoemission were from 0.4 eV too low to 1.4 eV too high. These figures are from before hydrogen was tethered to the anions in the melt. The channel's gap, which the barrier for electrons subtracts, is unchecked, as are the density, the permittivity and the bonds.", "properties": {}}, "caveats": ["By our own rule, a cell is partly crystallised if its cations' strongest Bragg peak is over half a perfect crystal's. Glassy ones have 0.15 to 0.4 of it, and some lie between.", "The hybrid's gaps of these glasses can miss those of real films by about 2 eV either way. Silica's is 9.9 eV against a measured 8.9 (Afanas'ev and Stesmans, 2000)."], "quench_ps": 13.8, "partly_crystallised": false, "density_g_cm3": 5.346, "optical_permittivity_zz": 2.984, "gap_ev": {"r2scan": 4.595, "hse06": 5.737, "dielectric_dependent_pbe0": 7.352, "dielectric_dependent_pbe0_with_vibrations": 7.455}, "cations": {"Hf": {"anions_around": 5.722, "median_bond_angstrom": 2.074}, "Si": {"anions_around": 4.0, "median_bond_angstrom": 1.624}}, "largest_force_left_ev_angstrom": 0.027, "structure_from_learned_potential": {"lattice_angstrom": [[11.556, 0.0, 0.0], [0.0, 11.556, 0.0], [0.0, 0.0, 11.556]], "sites_fractional": [["O", 0.2681, 0.1449, 0.0399], ["O", 0.9232, 0.7431, 0.0287], ["Hf", 0.9697, 0.0199, 0.8118], ["O", 0.0111, 0.7874, 0.2601], ["O", 0.0038, 0.4538, 0.6683], ["O", 0.3468, 0.5648, 0.9101], ["O", 0.0762, 0.0686, 0.1373], ["O", 0.7297, 0.7014, 0.9199], ["O", 0.4205, 0.2662, 0.5832], ["Si", 0.7708, 0.176, 0.6788], ["O", 0.0254, 0.273, 0.46], ["Si", 0.9436, 0.8254, 0.3756], ["O", 0.4169, 0.5929, 0.688], ["O", 0.9259, 0.685, 0.8058], ["O", 0.4715, 0.0597, 0.4469], ["O", 0.8514, 0.7222, 0.4022], ["O", 0.9274, 0.1612, 0.278], ["O", 0.5234, 0.2839, 0.8795], ["Si", 0.6145, 0.4555, 0.3826], ["O", 0.8283, 0.0579, 0.7127], ["O", 0.3267, 0.1902, 0.7854], ["O", 0.7665, 0.2704, 0.7893], ["Si", 0.5558, 0.569, 0.6924], ["Hf", 0.0216, 0.2941, 0.6394], ["Si", 0.3207, 0.2807, 0.6804], ["Hf", 0.7166, 0.9967, 0.9688], ["O", 0.0229, 0.5139, 0.179], ["O", 0.983, 0.2761, 0.0791], ["Si", 0.1162, 0.9355, 0.553], ["O", 0.7067, 0.5534, 0.4198], ["Si", 0.7532, 0.6526, 0.3291], ["Si", 0.8586, 0.7545, 0.9074], ["Si", 0.1734, 0.0356, 0.0408], ["Hf", 0.7555, 0.4344, 0.1589], ["Hf", 0.6421, 0.3856, 0.8385], ["O", 0.483, 0.482, 0.4282], ["O", 0.6657, 0.8681, 0.0647], ["O", 0.1934, 0.6039, 0.7452], ["O", 0.3064, 0.4069, 0.7413], ["Hf", 0.2854, 0.7571, 0.4474], ["O", 0.1061, 0.0157, 0.9215], ["O", 0.8556, 0.1068, 0.9545], ["Si", 0.5024, 0.907, 0.8234], ["Hf", 0.5583, 0.1997, 0.5036], ["O", 0.5431, 0.6143, 0.0449], ["O", 0.4777, 0.8895, 0.6878], ["O", 0.8521, 0.2506, 0.5873], ["Hf", 0.8895, 0.273, 0.922], ["Hf", 0.8499, 0.2542, 0.399], ["O", 0.5334, 0.1696, 0.27], ["Hf", 0.035, 0.6768, 0.1328], ["O", 0.9936, 0.2017, 0.7876], ["O", 0.0891, 0.5846, 0.9736], ["Hf", 0.5711, 0.8476, 0.2021], ["O", 0.2364, 0.9177, 0.0851], ["O", 0.1463, 0.0527, 0.4771], ["O", 0.6273, 0.9711, 0.8324], ["O", 0.6188, 0.6745, 0.63], ["Si", 0.3153, 0.5436, 0.774], ["Si", 0.5943, 0.675, 0.9297], ["O", 0.4524, 0.265, 0.0949], ["O", 0.2973, 0.3542, 0.3702], ["O", 0.0387, 0.8419, 0.4778], ["O", 0.5805, 0.0991, 0.0384], ["O", 0.6087, 0.451, 0.2428], ["O", 0.0538, 0.9702, 0.6724], ["Si", 0.3565, 0.4842, 0.3676], ["Hf", 0.3099, 0.3005, 0.1907], ["O", 0.6952, 0.2662, 0.1348], ["O", 0.0072, 0.4028, 0.8925], ["O", 0.6407, 0.732, 0.3038], ["O", 0.4486, 0.7816, 0.4465], ["O", 0.4107, 0.7599, 0.1444], ["Si", 0.0247, 0.1878, 0.1855], ["O", 0.7318, 0.1232, 0.4264], ["Hf", 0.3706, 0.5923, 0.0771], ["Hf", 0.5641, 0.8209, 0.5611], ["O", 0.2173, 0.6938, 0.1258], ["Hf", 0.0854, 0.4287, 0.0496], ["O", 0.4132, 0.989, 0.8915], ["Hf", 0.4114, 0.1554, 0.9304], ["O", 0.7988, 0.6, 0.2071], ["O", 0.5862, 0.5653, 0.8359], ["O", 0.2519, 0.4057, 0.066], ["O", 0.8424, 0.3806, 0.2909], ["Si", 0.5751, 0.2017, 0.137], ["O", 0.873, 0.9464, 0.3697], ["O", 0.6554, 0.3312, 0.4362], ["Si", 0.7404, 0.9855, 0.3938], ["O", 0.6898, 0.9153, 0.5038], ["O", 0.6029, 0.4387, 0.6744], ["O", 0.1347, 0.2611, 0.2423], ["O", 0.5118, 0.7778, 0.8833], ["O", 0.2492, 0.8335, 0.3032], ["O", 0.3129, 0.1442, 0.3016], ["O", 0.2324, 0.8595, 0.5714], ["Hf", 0.1847, 0.2087, 0.4242], ["O", 0.1987, 0.263, 0.6017], ["O", 0.3719, 0.4869, 0.2241], ["Hf", 0.0397, 0.5593, 0.8038], ["O", 0.6369, 0.1649, 0.6451], ["O", 0.7697, 0.4055, 0.97], ["O", 0.4357, 0.9603, 0.232], ["Si", 0.2819, 0.8174, 0.1694], ["O", 0.2777, 0.5854, 0.419], ["O", 0.6641, 0.968, 0.2798], ["Si", 0.4357, 0.0719, 0.3123], ["O", 0.8544, 0.8938, 0.8823]]}, "structure_after_r2scan": {"lattice_angstrom": [[11.259, -0.183, 0.417], [-0.183, 11.829, 0.103], [0.417, 0.103, 11.377]], "sites_fractional": [["O", 0.2865, 0.1303, 0.0363], ["O", 0.919, 0.7377, 0.0209], ["Hf", 0.98, 0.0305, 0.8208], ["O", 0.0025, 0.7807, 0.2511], ["O", 0.9941, 0.4589, 0.6577], ["O", 0.3366, 0.5682, 0.9004], ["O", 0.0835, 0.0644, 0.1419], ["O", 0.7135, 0.732, 0.9308], ["O", 0.4218, 0.2839, 0.5893], ["Si", 0.7584, 0.1742, 0.7057], ["O", 0.026, 0.2715, 0.4646], ["Si", 0.9344, 0.8317, 0.3666], ["O", 0.4263, 0.5777, 0.6758], ["O", 0.9123, 0.6809, 0.799], ["O", 0.4686, 0.0809, 0.45], ["O", 0.8305, 0.7356, 0.4065], ["O", 0.9299, 0.1631, 0.28], ["O", 0.5149, 0.3099, 0.8777], ["Si", 0.6213, 0.4471, 0.3808], ["O", 0.8139, 0.0651, 0.7554], ["O", 0.3193, 0.1952, 0.7881], ["O", 0.7583, 0.274, 0.8086], ["Si", 0.5704, 0.5723, 0.6769], ["Hf", 0.0131, 0.3005, 0.6452], ["Si", 0.3099, 0.2871, 0.6855], ["Hf", 0.7183, 0.9886, 0.9611], ["O", 0.9869, 0.4852, 0.1437], ["O", 0.0044, 0.267, 0.0707], ["Si", 0.1069, 0.9386, 0.5444], ["O", 0.7148, 0.5435, 0.4182], ["Si", 0.7513, 0.6513, 0.3306], ["Si", 0.8549, 0.7581, 0.9023], ["Si", 0.1834, 0.0263, 0.0413], ["Hf", 0.7885, 0.4395, 0.1559], ["Hf", 0.6481, 0.4064, 0.8428], ["O", 0.4869, 0.4799, 0.4275], ["O", 0.6545, 0.9012, 0.1007], ["O", 0.1936, 0.606, 0.7276], ["O", 0.2828, 0.4078, 0.747], ["Hf", 0.284, 0.7521, 0.4541], ["O", 0.1177, 0.0128, 0.9214], ["O", 0.8596, 0.1016, 0.9715], ["Si", 0.4982, 0.8976, 0.8133], ["Hf", 0.559, 0.1999, 0.5256], ["O", 0.5306, 0.6067, 0.0347], ["O", 0.4805, 0.8743, 0.6759], ["O", 0.8434, 0.2414, 0.6006], ["Hf", 0.8766, 0.2676, 0.9412], ["Hf", 0.8526, 0.2502, 0.4063], ["O", 0.5725, 0.1431, 0.2438], ["Hf", 0.0049, 0.6595, 0.1312], ["O", 0.9924, 0.2049, 0.7953], ["O", 0.0851, 0.5835, 0.9598], ["Hf", 0.549, 0.8399, 0.2316], ["O", 0.2337, 0.9065, 0.0877], ["O", 0.1511, 0.0519, 0.4654], ["O", 0.6317, 0.9393, 0.8312], ["O", 0.6259, 0.6781, 0.6015], ["Si", 0.3111, 0.543, 0.7651], ["Si", 0.581, 0.6818, 0.9218], ["O", 0.4766, 0.2772, 0.1065], ["O", 0.2938, 0.3612, 0.3774], ["O", 0.0193, 0.856, 0.4723], ["O", 0.5915, 0.1167, 0.0034], ["O", 0.629, 0.4426, 0.2383], ["O", 0.0437, 0.9818, 0.6662], ["Si", 0.3584, 0.4878, 0.3741], ["Hf", 0.3253, 0.3171, 0.1942], ["O", 0.7299, 0.2661, 0.0997], ["O", 0.0053, 0.3989, 0.8786], ["O", 0.6339, 0.7065, 0.2882], ["O", 0.4504, 0.7864, 0.4304], ["O", 0.4005, 0.7552, 0.1504], ["Si", 0.037, 0.1847, 0.1834], ["O", 0.7284, 0.1181, 0.4345], ["Hf", 0.3556, 0.5884, 0.0716], ["Hf", 0.5801, 0.8259, 0.5404], ["O", 0.199, 0.6822, 0.1271], ["Hf", 0.0943, 0.4262, 0.0212], ["O", 0.4156, 0.9945, 0.869], ["Hf", 0.4223, 0.1552, 0.9148], ["O", 0.8273, 0.6068, 0.2127], ["O", 0.5983, 0.5847, 0.82], ["O", 0.2619, 0.417, 0.0673], ["O", 0.8458, 0.3722, 0.2962], ["Si", 0.5985, 0.2044, 0.1151], ["O", 0.865, 0.9489, 0.3472], ["O", 0.6534, 0.3253, 0.4392], ["Si", 0.7435, 0.982, 0.4218], ["O", 0.7254, 0.9239, 0.5517], ["O", 0.6276, 0.4486, 0.6704], ["O", 0.1472, 0.2543, 0.2423], ["O", 0.4863, 0.7737, 0.8854], ["O", 0.2319, 0.8139, 0.3101], ["O", 0.3387, 0.1672, 0.2987], ["O", 0.2159, 0.8575, 0.5688], ["Hf", 0.1893, 0.2098, 0.4248], ["O", 0.193, 0.2605, 0.6057], ["O", 0.376, 0.4947, 0.2278], ["Hf", 0.0304, 0.5607, 0.7915], ["O", 0.6221, 0.1583, 0.6743], ["O", 0.7775, 0.4313, 0.9669], ["O", 0.4279, 0.9635, 0.2501], ["Si", 0.264, 0.8022, 0.1713], ["O", 0.2788, 0.5835, 0.4323], ["O", 0.6295, 0.9217, 0.3653], ["Si", 0.4504, 0.0818, 0.3095], ["O", 0.8676, 0.8944, 0.8837]]}, "run_times": ["r²SCAN and HSE06 on the channel in our DFT code, 2 runs (3 to 12 atoms): 8 to 30 s each on 16 vCPUs (AMD EPYC, Intel Xeon).", "melt, quench and vibrations of the glass with PET-MAD, 6 runs (108 atoms): 848 to 2,033 s each on 4 vCPUs (AMD EPYC, Intel Xeon).", "r²SCAN relaxation of the glass in our DFT code, 6 runs (108 atoms): 125 to 521 s each on 16 vCPUs (AMD EPYC, Intel Xeon).", "levels of the glass in our DFT code, once with HSE06 and twice with dielectric-dependent PBE0, 6 runs (108 atoms): 339 to 556 s each on 16 vCPUs (AMD EPYC).", "melt and quench of the film with PET-MAD, 16 runs (132 atoms): 2,265 to 6,632 s each on 4 vCPUs (AMD EPYC).", "relaxation of the sheet on the film with PET-MAD and D3, 16 runs (168 atoms): 445 to 713 s each on 4 vCPUs (AMD EPYC).", "r²SCAN+rVV10 relaxation of the stack in our DFT code, 16 runs (168 atoms): 83 to 135 s each on 16 vCPUs (AMD EPYC, Intel Xeon)."]}